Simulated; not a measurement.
{"formula": "Cs2ZnAt4", "space_group": "P2_1/m", "property": "point defect", "of": {"defect": "Zn vacancy"}, "method": {"name": "r²SCAN+rVV10 supercell at one k-point, searched from several starting structures in PBEsol, corrected for its size, and set against HSE06's band edges", "program": "VASP 6.6.1, with our DFT code for the band edges and the permittivity, and pydefect 0.10.1 for the correction", "known_error": "This sort of defect wasn't checked systematically, but donors' levels deeper than 0.1 eV were 0.4 eV from measured ones on average, and anion vacancies' 0.6 eV; formation energies were 0.5 eV off for Schottky and Frenkel pairs, nearly all in halides, and a like calculation of neutral oxygen vacancies was 0.8 eV off."}, "notes": ["Charges from +4 to −2 were calculated, in a supercell of 56 atoms whose images lie 13.9 Å apart. There, at one mean-value k-point, away from Γ, VASP relaxed 44 defect structures with PBEsol, and then, with r²SCAN+rVV10, the best at each charge that the defect held. A relaxation stops, often at its first step in the second functional, once it is predicted to gain under 4 meV more in the first or 8 meV in the second, and that gain is counted. One that runs out of steps may have up to 50 meV left. The size correction (after Kumagai and Oba) uses a static permittivity taken as 5.8 to 8.8 by axis. In our DFT code's perturbation theory with r²SCAN a polar vibration is too near zero in frequency to fix the permittivity, and that vibration is taken as real and very soft.", "The remaining notes are on the crystal's structure and ground state.", "Nearly all the compounds of At from which the hull is built are copies of like elements' compounds, so a missing competing phase is likelier than usual.", "Spin–orbit coupling, left out unless a result names it, is strong in At. In our r²SCAN tests it raised four astatides' formation energies by 0.2 eV per At atom, lowered KAtF₄'s by as much, and narrowed the astatides' gaps by up to 0.9 eV.", "The gap in r²SCAN+rVV10 is typically 20 to 30% too narrow, by our tests.", "With spin–orbit coupling a gap in r²SCAN+rVV10 is usually too narrow, so it needn't be nearer the real one than the gap without."], "caution": "Some of these results are doubtful; see the notes after them.", "values": {"stable_charges": null, "transition_levels": null, "formation_energy_with_fermi_level_at_valence_band_top_eV": null, "formation_energy_with_fermi_level_in_mid_gap_eV": null}, "structure": {"cell": {"a": 7.797, "b": 8.321, "c": 11.068, "beta": 110.07}, "sites": [["Cs", "2e", 0.1775, 0.25, 0.4], ["Cs", "2e", 0.3034, 0.25, 0.9668], ["Zn", "2e", 0.6705, 0.25, 0.7737], ["At", "2e", 0.8431, 0.25, 0.036], ["At", "2e", 0.9074, 0.25, 0.6446], ["At", "4f", 0.4526, 0.5102, 0.7096]], "relaxed_in": "r²SCAN+rVV10", "starting_structure": "a guess, made by putting other elements into another crystal's structure, with its cell estimated from like compounds, by learned potentials and a fit to DFT's volumes"}, "ground_state": {"method": "r²SCAN+rVV10", "program": "our DFT code", "energy_above_hull_meV_per_atom": 0, "magnetic_order": "none"}, "notes_on_the_results": {"notes": ["The band edges are HSE06's, by our DFT code, 3.1 eV apart. Aligned by the mean electrostatic potential, HSE06's valence-band top lies 0.30 eV below r²SCAN+rVV10's, and its conduction-band bottom 0.16 eV above r²SCAN+rVV10's, whose gap is 2.60 eV with the supercell's settings. These values leave out spin–orbit coupling, which narrows the ground state's gap by 0.69 eV. Unless it is said below, a deep level stays put while those edges move, so its depth changes by that edge's shift.", "The defect's levels aren't settled, since at a charge of +4 and +3 the whole cell rearranged. Started from the same rearrangement, the perfect supercell gains nothing that matters in PBEsol, so the rearrangement is the defect's own, and reaches too far for this cell.", "The study goes on without counting those runs of the defect, so none of the numbers below is settled. That leaves no calculated state at a charge of +4 and +3, though one there may be stable. It may lie far lower, so any formation energy below may be far too high, and any charge beyond those that were calculated is a guess. As the Fermi level rises through the gap, the defect's charge goes from +2 to +1, then 0, then −1, then −2. (+2/+1) lies 0.12 eV above the valence-band top and 2.93 eV below the conduction-band bottom. (+1/0) lies 0.24 eV above the valence-band top and 2.82 eV below the conduction-band bottom. (0/−1) lies 1.32 eV above the valence-band top and 1.74 eV below the conduction-band bottom. (−1/−2) lies 1.49 eV above the valence-band top and 1.57 eV below the conduction-band bottom.", "At a charge of −2, its 4 nearest At (at first 2.69 to 2.75 Å away) move by up to 0.4 Å outwards. At a charge of −1, with one unpaired electron and 88% of the atoms' spin on two At, its 4 nearest At (at first 2.69 to 2.75 Å away) move by up to 0.4 Å outwards and 0.3 Å inwards, and two At have formed a bond of 3.53 Å. At a charge of 0, one At atom nearby moves 3.2 Å, into the empty site, and then has 2 At at 3.03 to 3.15 Å. At a charge of +1, with one unpaired electron and 80% of the atoms' spin on two At, one At atom nearby moves 3.2 Å, into the empty site, and then has 3 At at 3.04 to 3.47 Å, and 5 atoms have between them formed 4 At–At bonds of 3.04 to 3.59 Å. At a charge of +2, one At atom nearby moves 3.6 Å, into the empty site, and then has 3 At at 3.12 to 3.18 Å, and 5 atoms have between them formed 4 At–At bonds of 3.12 to 3.28 Å.", "Formation energy, not settled: 0.54 eV with the Fermi level in mid-gap (0.42 eV at the valence-band top and −2.52 eV at the conduction-band bottom), under the conditions of growth that favour the defect most, with a chemical potential, counted from the element at 0 K, of −1.46 eV for Zn, in equilibrium with solid CsAt (structure by analogy) and solid CsAt₃ (structure by analogy). Under the conditions that favour it least, it costs 1.46 eV more. Where the energy is below zero, the defect would form until it had moved the Fermi level.", "At a charge of −1 the defect can capture an electron from the conduction-band bottom, which frees 1.57 eV. Its luminescence isn't settled, since its levels aren't, so these numbers are only for information. The atoms then move, by 19.8 amu^½ Å in mass-weighted distance, and give 0.95 eV to phonons, so the emission peaks at 0.62 eV. Of that relaxation, 0.23 eV is the correction for the cell's size, mostly for the ions' polarisation beyond it. The motion and its forces are only those within the cell. By the forces that set off that motion, the phonons' mean energy is 8 meV, and so the Huang–Rhys factor is 118. That makes the band 0.21 eV wide at half its height in the cold, and 0.52 eV at 300 K. The two states' parabolas cross 0.10 eV up, which is the classical barrier to capture without light. Any error in HSE06's gap passes into these energies.", "At a charge of +4, +3, +2 and −1 at least one starting structure didn't settle, or rearranged the whole cell, and is left out. At a charge of 0 or above, the vacancy's holes can bond the anions around it in many ways. So further starting structures brought those anions together, or moved one towards the empty site. The most promising new structures, if any, were also relaxed in r²SCAN+rVV10, and count where it finds them clearly lower. A still lower one isn't ruled out. That near the valence-band top, and at so high a charge, (+2/+1) may not lie in the gap at all, given the error of the correction for the cell's size.", "These further numbers aren't settled. States at a charge of +4 and +3 aren't counted, since the whole cell rearranged. If they are counted, then by r²SCAN+rVV10's own states, at +4, +3, +2, +1, 0, −1 and −2, the uncounted state at a charge of +4 misses being stable by 0.90 eV, and the uncounted state at a charge of +3 misses being stable by 0.71 eV.", "At a charge of +1 and +2 it has in effect become At on Zn's site beside a vacancy of At. No barrier to that change was calculated, so a plain vacancy may persist, with other levels. Only the nearest neighbours are listed, so longer bonds may be left out."]}, "run_times": {"this_property": ["Our DFT code, r²SCAN single point (14 atoms, 18 k-points): 39 s on 4 vCPUs (Intel Xeon).", "Our DFT code, r²SCAN single point (14 atoms, 60 k-points): 10 s on 16 vCPUs (AMD EPYC).", "Our DFT code, r²SCAN single point with band energies (14 atoms, 18 k-points, bands at 68 k-points): 64 s on 16 vCPUs (Intel Xeon).", "Our DFT code, r²SCAN single point with band energies, 2 runs (14 atoms): 55 s (18 k-points, bands at 5 k-points) and 60 s (30 k-points, bands at 4 k-points) on 4 vCPUs (Intel Xeon).", "Our DFT code, HSE06 single point (14 atoms, 18 k-points): 3.7 min on 32 vCPUs (Intel Xeon).", "Our DFT code, r²SCAN DFPT Γ-point phonons, permittivity and Born charges with their ground state (14 atoms, 24 k-points, 288-point k-mesh for the field's response in a reduced basis): 46 min on 16 vCPUs (Intel Xeon).", "pydefect, finite-size charge corrections, 45 runs: 1 to 5 s each on 4 vCPUs, summing to 1.7 min.", "Its runs, timed or not, include those on the perfect crystal, and any on an element, but not those behind its hull of competing phases."]}}